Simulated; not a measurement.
{"formula": "BaSe2", "space_group": "I4/mmm", "property": "relaxed structure and formation energy", "method": {"name": "r²SCAN+rVV10", "program": "dft"}, "notes": ["The hull is built from a list of measured and predicted phases of these elements, in the same method. Most of those were relaxed by a learned potential and then loosely by DFT, which in a few left the potential's cell as it was.", "The formation energy is relative to bcc Ba and trigonal Se.", "The gap in r²SCAN+rVV10 is typically 20 to 30% too narrow, by our tests."], "values": {"formation_energy_eV_per_atom": -1.564, "energy_above_hull_meV_per_atom": 78, "cohesive_energy_eV_per_atom": 4.11, "band_gap_eV": 1.32, "gap_is_direct": false, "least_direct_gap_eV": 1.39, "density_g_per_cm3": 5.05, "volume_Å3_per_atom": 32.38, "magnetic_order": "none", "dimensions_of_bonding": 3, "is_polar": false, "nearest_neighbours_Å": {"Se–Se": 2.4, "Ba–Se": 3.35}, "neighbours": {"Ba": "10 Se (8 at 3.35 and 2 at 3.77 Å)", "Se": "1 Se at 2.40 Å and 5 Ba (4 at 3.35 and 1 at 3.77 Å)"}, "lowest_mixture_of_other_formulas": [{"formula": "BaSe3", "space_group": "P-42_1m", "share_of_atoms": 0.667, "formation_energy_eV_per_atom": -1.266, "structure_is_from": "the Materials Project"}, {"formula": "BaSe", "space_group": "Fm-3m", "share_of_atoms": 0.333, "formation_energy_eV_per_atom": -2.395, "structure_is_from": "the Materials Project"}], "energy_above_that_mixture_meV_per_atom": 78}, "measured": ["Measured on BaSe2 (ThC2 type, C2/c): density 4.94 g/cm³ (X-ray diffraction).", "Measured on BaSe2 (C2/c): volume 33.10 Å³/atom (diffraction)."], "structure": {"cell": {"a": 4.423, "c": 9.931}, "sites": [["Ba", "2a", 0, 0, 0], ["Se", "4e", 0, 0, 0.3793]], "relaxed_in": "r²SCAN+rVV10", "before_relaxation": {"source": "a calculated one from the Alexandria database", "space_group": "I4/mmm", "cell": {"a": 4.466, "c": 11.043}, "sites": [["Ba", "2a", 0, 0, 0], ["Se", "4e", 0, 0, 0.3899]]}}, "notes_on_the_results": {"notes": ["DFT reaches this structure both by itself and after a learned potential has taken the relaxation's first steps. No distortion of lower symmetry was looked for, except any that an order of spins or orbitals brings, so the crystal may be unstable against one.", "Through its 10 Se, Ba shares faces with 4 Ba, and edges with 12 Ba.", "The crystal's strongest bonds, judged by their lengths, formed layers before its relaxation, and now form a three-dimensional network. A bond that joins them, Ba–Se, has shortened from 4.31 to 3.77 Å.", "Another structure of this formula, a measured one (COD 7221479) in space group C2/c, lies 67 meV per atom below the crystal. That structure has a formation energy of −1.632 eV per atom and 33.0 Å³ per atom, and is listed with 6 atoms in its primitive cell. On its own mesh of k-points, that structure's gap is 1.0 eV in r²SCAN+rVV10.", "No moments survive from a start with parallel spins.", "The band gap is indirect, from a point near k = (0.25, 0, 1) to a point near k = (0, 0, 0.78). The least direct gap lies at the zone-boundary point k = (0, 0, 1). Here k is in the reciprocal axes of the conventional cell."], "on_the_method": {"known_error": "On compounds with a large volume per atom in our tests, it missed measured formation enthalpies by 0.06 eV per atom and volumes by 1.7% on average. Its competing phases and elements may have used any of our builds. Put on one zero, their energies agreed within 0.13 meV per atom in nine of ten, but about one magnetic run in fifty ended in another state."}}, "run_times": {"relaxation_and_ground_state": ["The learned potential PET-MAD, first guess at the structure, which DFT may not use (3 atoms): 11 s on 4 vCPUs (AMD EPYC).", "r²SCAN+rVV10 single point, 3 runs (3 atoms): from 9 s (5×5×5 k-mesh, spin-polarised) to 9 s (400 k-points) on 4 vCPUs (Intel Xeon), summing to 27 s.", "r²SCAN+rVV10 relaxation, 3 runs (3 atoms): from 7 s (75 k-points, 2 steps) to 10 s (75 k-points, 6 steps) on 4 vCPUs (Intel Xeon), summing to 27 s.", "r²SCAN+rVV10 single point with band energies, 4 runs (3 atoms, 5×5×5 k-mesh): from 4 s (bands at 11 k-points) to 10 s (bands at 70 k-points) on 4 vCPUs (Intel Xeon), summing to 28 s.", "Together these used 6.2 vCPU-minutes."]}}